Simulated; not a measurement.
{"formula": "Bi4Ti3O12", "space_group": "Aea2", "property": "spin–orbit splittings at the band edges", "method": {"name": "r²SCAN with spin–orbit coupling", "program": "dft", "known_error": "In our tests on 11 semiconductors with no atom heavier than tellurium, r²SCAN's split-off energies were typically 5% under the measured ones (in Carrier and Wei, arXiv:cond-mat/0403409), while its gaps are usually too narrow, and its spin splittings have had only one test against measurement (Sakano et al., arXiv:1205.3005)."}, "notes": ["The bands, and so the gap, were made self-consistent with spin–orbit coupling, with no atom moved.", "The ground state's gap with the coupling is from another run, whose band edges were sought in another way.", "Coordinates of k are in the reciprocal axes of the conventional cell.", "The remaining notes are on the crystal's structure and ground state.", "With spin–orbit coupling a gap in r²SCAN is usually too narrow, so it needn't be nearer the real one than the gap without."], "caution": "The crystal's structure or ground state is in some doubt; see the notes after the results.", "values": {"r²SCAN_gap_without_the_coupling_eV": 2.91, "r²SCAN_gap_with_the_coupling_eV": 2.69, "valence_top_at": "near k = (0.28, 0.98, 0)", "conduction_bottom_at": "near k = (0, 0.5, 0)", "valence_spin_splitting_meV": 9, "conduction_spin_splitting_meV": 64, "conduction_spin_splitting_coefficient_α_eV_Å": 0.64}, "measured": ["Measured: band gap 3.33 eV (orthorhombic layered perovskite (Aurivillius), powder, UV-vis diffuse reflectance spectroscopy)."], "structure": {"cell": {"a": 5.424, "b": 33.015, "c": 5.476}, "sites": [["Bi", "8b", 0.0005, 0.0662, 0], ["Bi", "8b", 0.0231, 0.2114, 0.0206], ["Ti", "4a", 0, 0, 0.4551], ["Ti", "8b", 0.0019, 0.3723, 0.9496], ["O", "8b", 0.0579, 0.1801, 0.4411], ["O", "8b", 0.0703, 0.4416, 0.9041], ["O", "8b", 0.2059, 0.3766, 0.6389], ["O", "8b", 0.2272, 0.11, 0.701], ["O", "8b", 0.2393, 0.2501, 0.7439], ["O", "8b", 0.2453, 0.0092, 0.1688]], "relaxed_in": "r²SCAN", "starting_structure": "a calculated one from the Materials Project"}, "ground_state": {"method": "r²SCAN", "program": "dft", "energy_above_hull_meV_per_atom": 0, "magnetic_order": "none"}, "notes_on_the_results": {"notes": ["Without the coupling, neither edge is a threefold level that lies clear of the other bands, so no split-off energy is given.", "Spins at the valence edge: the band's two branches lie 9.2 meV apart. The edge is a valley away from the k-points at which time reversal makes them meet, so it has no Rashba coefficient.", "Spins at the conduction edge: the band's two branches lie 64 meV apart. The edge lies 0.095 Å⁻¹ from Γ, where time reversal makes them meet, and 33 meV lower than the band there. Near Γ they part by 2αk, with a linear coefficient α of 0.64 eV Å along [0 1 0], 0.55 along [1 0 0], and next to nothing at right angles to both. The spins turn the opposite way to k as k goes round the point, in Dresselhaus's pattern. Their component along any one axis makes up at most 84% of their squared length, with each direction of k weighted by its splitting squared. But the spin–orbit field that splits the branches keeps less to one axis than the spins do, since they follow it more fully along some axes than along others. The field's share, which is the largest α² over the sum of α² along α's three principal axes, is 58%, and counts as the overall share.", "The remaining notes are on the crystal's structure and ground state.", "The ground state's band edges weren't searched for again with spin–orbit coupling, so its gap with that may be too wide.", "Without spin–orbit coupling, a wide gap in r²SCAN of an oxide of Bi is typically within about 10% of the measured edge of absorption."]}, "run_times": {"this_property": ["r²SCAN+SOC single point with band energies (38 atoms, 36 k-points, with a search for the band edges): 64 min on 16 vCPUs (Intel Xeon)."]}}